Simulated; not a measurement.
{"formula": "LiCoO2", "space_group": "R-3m", "property": "relaxed structure and ground state", "method": {"name": "BEEF-vdW", "program": "VASP 6.6.1", "in_general": "The crystal is relaxed with density functional theory in VASP, a plane-wave PAW code, using BEEF-vdW, a nonlocal van der Waals functional that was trained on molecules, solids and surfaces, with spin. DFT starts from a learned potential's guess (PET-MAD or PET-OMat) where that lies near the starting structure, and from the starting structure too where the guess goes far. A few collinear magnetic orders are tried wherever a moment survives, and the relaxation keeps the starting symmetry unless such an order lowers it. All this is at 0 K, for perfectly ordered crystals, without zero-point energy, spin–orbit coupling or a Hubbard U. VASP gives the energies, forces and stresses, and our own optimiser moves the atoms and the cell, with the stress corrected for the finite cutoff."}, "structure": {"cell": {"a": 2.86, "c": 14.069}, "sites": [["Li", "3a", 0, 0, 0], ["Co", "3b", 0, 0, 0.5], ["O", "6c", 0, 0, 0.2398]], "relaxed_in": "BEEF-vdW", "starting_structure": "a measured one from the Crystallography Open Database", "before_relaxation": {"space_group": "R-3m", "cell": {"a": 2.815, "c": 14.052}, "sites": [["Li", "3a", 0, 0, 0], ["Co", "3b", 0, 0, 0.5], ["O", "6c", 0, 0, 0.2397]]}}, "values": {"volume_Å3_per_atom": 8.31, "density_g_per_cm3": 4.89, "formation_energy_eV_per_atom": -1.498, "band_gap_eV": 1.15, "least_direct_gap_eV": 1.19, "magnetic_order": "none"}, "measured": ["Measured at 298 K: a = 2.815 Å and c = 14.052 Å (Lin et al., Crystal Growth & Design, 2012; COD 4505482). The relaxed volume is 3.4% larger. In the measured cell, the relaxed fractional coordinates put every atom within 0.01 Å of its measured place."], "notes_on_the_results": {"notes": ["Relaxed LiCoO₂: space group R-3m, 4 atoms in the primitive cell, 8.31 Å³ per atom, 4.89 g/cm³", "Neighbours: Li has 6 O at 2.11 Å [LiO₆ octahedron, angles 85 to 95°]. Co has 6 O at 1.95 Å [CoO₆ octahedron, angles 85 to 95°]. O has 3 Co at 1.95 Å and 3 Li at 2.11 Å. The shortest Li–Li distance is 2.86 Å, Co–Co 2.86 Å and Li–Co 2.87 Å.", "Formation energy: −1.498 eV per atom, from bcc Li (space group Im-3m), ferromagnetic hcp Co (space group P6_3/mmc) and O₂ molecules.", "Magnetism: no moments. No lower state came from starting with parallel or opposed spins.", "Band gap (BEEF-vdW): 1.15 eV, indirect, from a point near k = (0.19, 0, 1.19) to a point near k = (0.28, 0, 1.1). At their nearest, the two edges' k-points lie 0.22 Å⁻¹ apart. The least direct gap is 1.19 eV, at a point near k = (0.26, 0, 1.1). Here k is in the reciprocal axes of the conventional cell."]}, "run_times": {"this_calculation": ["VASP, BEEF-vdW single point, 8 runs: from 12 s (4 atoms, 108 k-points, light settings) to 28 min (8 atoms, 196 k-points, spin-polarised, light settings) on 16 vCPUs, summing to 68 min.", "The learned potential PET-OMat, finite-difference Hessian to precondition DFT's relaxation (4 atoms): 8 s on 4 vCPUs (AMD EPYC).", "VASP, BEEF-vdW relaxation (4 atoms, 196 k-points, 4 steps): 50 s on 16 vCPUs (Intel Xeon).", "VASP, BEEF-vdW single point with band energies (4 atoms, 256 k-points, bands at 190 k-points): 46 s on 16 vCPUs (AMD EPYC).", "Together these used 19 vCPU-hours."]}}